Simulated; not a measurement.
{"material": "amorphous SiO₂/largely crystalline HfO₂ with an oxide layer of 50% Be and 50% Y", "family": "dipole layers between amorphous silica and largely crystalline hafnia", "design": {"dopant": "Be", "codopant": "Y", "share": 50}, "added_cations_1e14_per_cm2": {"Be": 3.63, "Y": 3.63}, "method": "Learned potentials made this structure. NEP89 quenched the two films, and PET-MAD relaxed them, and then, with every mass set to 25 u, melted the middle of the stack at 5000 K, held it at 3200 K for 4.5 ps, cooled it to 1400 K in 9 ps and then to 100 K, and relaxed it. r²SCAN at 500 eV (PAW, Γ point, dipole correction) then relaxed it for up to 12 steps, towards 0.12 eV/Å. Atoms tagged 0 stayed where the potentials put them, and those tagged 2 moved as one body. The undoped stacks' and crystalline oxides' values were calculated beforehand in the DFT code, with the same PAW files. A threshold shift is the vacuum step of a blank, which is the same stack with a layer of HfO₂, less this stack's.", "check_against_measurements": "This method missed its check: for six elements, differences between mean shifts were 0.32 V off, where 0.25 was allowed and predicting no change gives 0.44. That supports a large change's direction, and not its size. The other quantities are unchecked. No measured shift was compared for Be. Measured with Y alone, in other stacks: −0.14 V for 0.1 nm of its oxide, and −0.22 V for 0.7 nm (Zheng et al., IEEE Transactions on Electron Devices, 2022).", "limits": "There is no silicon channel, gate metal or fixed charge, and the layer was put at the interface by hand. The potentials have no explicit long-range electrostatics. PET-MAD's energies favour large dipoles more than r²SCAN's do, so it probably exaggerates differences between layers. The slab's free faces can set its gap. The melt's height is fixed by an assumed volume for each oxide, which the added thickness mostly repeats.", "note": "This is one small glass. Its step scatters from glass to glass by 0.6 to 1.2 V, depending on the layer, so only the mean of many is a prediction. A state's shares are as the DFT code divides it among the atoms, and another division would give other shares.", "zero_of_the_shifts": "The blank only adds HfO₂ to HfO₂, which should shift nothing, yet its vacuum step lies 0.26 ± 0.05 V from that of the stack with no layer, for an unknown cause. So the zero of these shifts is unsure by about that much, and those from the blank were mostly more negative than the measured ones. This layer's mean shift is negative from the blank and positive from the stack with no layer, so the calculation doesn't show which way it moves a threshold.", "threshold_shift_of_all_cells_V": {"mean": -0.148, "standard_error": 0.07, "cells": 128, "mean_from_the_stack_with_no_layer": 0.117}, "r2SCAN": {"vacuum_step_hafnia_less_silica_eV": -1.109, "slab_gap_eV": 3.211, "highest_filled_state_shares": {"Si": 0.03, "O": 0.92, "Hf": 0.0, "Y": 0.03, "Be": 0.01}, "lowest_empty_state_shares": {"Si": 0.47, "O": 0.52, "Hf": 0.0, "Y": 0.0, "Be": 0.0}, "threshold_shift_V": -0.866, "largest_force_left_eV_per_angstrom": 0.118, "dopants": {"Be": {"effective_coordination_number": 2.95, "oxygen_bond_angstrom": 1.547, "share_of_its_oxygens_on_Si": 0.64, "share_of_its_oxygens_on_Hf": 0.18}, "Y": {"effective_coordination_number": 5.45, "oxygen_bond_angstrom": 2.294, "share_of_its_oxygens_on_Si": 0.64, "share_of_its_oxygens_on_Hf": 0.45}}, "Si_O_Si_bridges": 38, "oxygens_on_one_Si": 19, "O_O_bonds": 0}, "structure_from_the_learned_potentials": {"cell_angstrom": [10.5, 10.5, 29.0], "elements": "Si Si O O O Si O Si Si O O Si O O Si O O O O O O Si O O Si Si Si Si O O O Si O O O O Si O Si O O O O O Si O O O Si O O Si O Si O O Si O O O Si O Si O O O O O Si O Si O O O O Hf O Hf O Hf O O Hf O Hf Hf O O Hf O O O Hf O Hf O Hf O O O Hf O Hf O Hf Hf O Hf O O O O O O O O O O O O Hf O O O O Hf Hf O O Hf O O O Hf Hf Hf O Hf O O Hf O O O O O O Y Be O Y O O Y Y O Be Be Be O O O", "tags": "011011000100011110110110101111011001110111111100100100111010000011000100212111112222122221121212211111221112212111212121221212121222212221112211111111111111111111", "positions_angstrom": [[5.265, 9.789, 6.479], [8.629, 5.151, 9.069], [1.411, 3.809, 15.572], [4.364, 3.748, 6.883], [7.453, 4.208, 12.065], [1.199, 3.362, 14.029], [2.082, 4.79, 7.534], [4.171, 7.804, 8.492], [0.012, 1.104, 7.206], [3.972, 2.44, 11.27], [4.382, 6.175, 8.211], [0.307, 8.926, 6.214], [2.952, 1.602, 7.688], [8.916, 0.891, 15.569], [9.526, 6.939, 11.207], [0.328, 4.393, 17.978], [5.165, 6.945, 13.051], [5.263, 8.869, 7.856], [9.982, 10.17, 13.618], [5.185, 5.956, 17.748], [6.665, 4.502, 9.004], [3.781, 9.773, 10.771], [1.782, 2.92, 9.438], [0.81, 10.486, 6.317], [8.664, 7.017, 14.307], [8.231, 9.89, 6.451], [1.594, 6.144, 12.494], [4.506, 5.717, 12.274], [5.144, 1.994, 13.545], [7.229, 0.027, 13.206], [0.596, 0.721, 8.704], [7.549, 1.644, 15.994], [1.205, 0.639, 15.295], [3.448, 6.298, 5.843], [4.139, 8.991, 5.552], [9.002, 7.223, 12.691], [5.157, 1.742, 10.387], [6.176, 0.869, 15.741], [2.056, 1.378, 9.022], [7.398, 7.31, 17.854], [8.775, 5.635, 10.593], [0.605, 6.652, 11.329], [5.176, 0.144, 10.587], [5.282, 5.15, 10.962], [10.28, 0.904, 14.65], [6.512, 2.456, 10.901], [1.498, 8.148, 5.423], [10.365, 4.466, 9.01], [4.824, 6.114, 16.147], [6.758, 9.815, 5.792], [2.825, 8.132, 7.634], [6.575, 4.213, 10.706], [8.307, 6.558, 8.303], [2.994, 7.885, 6.026], [3.964, 8.33, 10.012], [2.714, 0.297, 10.033], [3.932, 2.842, 12.853], [8.932, 0.849, 6.842], [9.311, 8.119, 10.082], [9.318, 9.075, 5.525], [3.603, 5.219, 7.104], [0.397, 2.699, 7.095], [4.455, 2.186, 7.49], [5.073, 0.924, 6.653], [2.458, 2.49, 13.434], [10.34, 2.395, 13.875], [5.297, 2.321, 8.889], [10.45, 8.149, 7.632], [1.056, 3.74, 8.204], [3.45, 9.541, 12.318], [9.045, 8.014, 8.462], [8.076, 9.159, 7.884], [2.097, 5.715, 23.517], [3.867, 9.916, 17.722], [9.093, 5.715, 23.514], [8.933, 8.596, 18.299], [5.753, 7.132, 19.853], [3.966, 5.708, 19.451], [2.091, 5.066, 20.017], [7.218, 0.677, 19.424], [9.086, 2.905, 23.573], [2.092, 0.464, 23.523], [0.344, 1.756, 23.151], [0.348, 0.503, 21.568], [9.149, 3.262, 18.346], [9.1, 9.594, 22.054], [9.098, 0.466, 23.525], [0.343, 3.229, 21.765], [3.845, 7.005, 23.15], [3.491, 7.557, 18.736], [5.644, 4.523, 19.884], [5.594, 8.155, 23.577], [7.322, 5.889, 19.376], [5.59, 0.464, 23.51], [1.38, 6.584, 15.734], [7.353, 0.497, 21.567], [2.096, 4.342, 22.046], [9.128, 4.565, 19.942], [3.426, 4.148, 18.127], [4.054, 10.347, 14.952], [3.833, 0.685, 19.422], [5.497, 1.796, 19.218], [9.09, 4.34, 22.048], [7.331, 5.751, 21.567], [0.321, 5.771, 19.418], [2.068, 8.724, 17.997], [5.604, 4.763, 15.654], [5.588, 4.344, 22.05], [2.097, 2.907, 23.574], [9.2, 7.079, 19.556], [2.095, 8.157, 23.576], [0.192, 9.656, 17.971], [2.067, 9.812, 19.829], [7.607, 1.955, 17.589], [7.349, 8.475, 21.765], [9.016, 1.809, 19.732], [5.59, 5.712, 23.528], [9.014, 9.81, 19.905], [3.833, 0.495, 21.562], [0.142, 1.916, 17.738], [5.596, 9.586, 22.046], [5.588, 2.905, 23.574], [3.258, 5.944, 15.838], [3.846, 8.471, 21.757], [5.513, 9.819, 19.877], [3.84, 1.755, 23.143], [1.978, 2.95, 17.412], [3.842, 3.219, 21.749], [3.604, 1.818, 16.905], [7.344, 7.004, 23.152], [0.348, 8.475, 21.755], [0.349, 5.752, 21.562], [7.338, 3.225, 21.755], [0.312, 0.685, 19.374], [0.348, 7.008, 23.145], [2.097, 9.593, 22.048], [3.849, 5.748, 21.566], [5.573, 8.259, 18.224], [2.034, 8.456, 15.99], [1.048, 4.733, 13.152], [7.34, 1.758, 23.146], [9.1, 8.155, 23.577], [2.129, 1.806, 19.279], [7.567, 4.474, 17.915], [1.685, 7.208, 13.731], [7.783, 5.746, 14.589], [0.937, 7.001, 17.853], [5.717, 8.751, 14.03], [7.029, 4.593, 15.108], [4.275, 4.374, 13.188], [7.42, 2.244, 12.96], [7.896, 8.46, 14.531], [7.516, 3.04, 15.121], [2.048, 9.525, 14.033], [5.502, 3.5, 17.706], [7.243, 9.749, 18.005], [5.081, 0.991, 14.684], [3.839, 0.357, 16.444], [8.43, 9.726, 13.709], [3.002, 6.036, 11.749], [5.276, 7.697, 15.993], [9.969, 6.958, 15.27]]}, "structure_after_r2SCAN": {"cell_angstrom": [10.5, 10.5, 29.0], "elements": "Si Si O O O Si O Si Si O O Si O O Si O O O O O O Si O O Si Si Si Si O O O Si O O O O Si O Si O O O O O Si O O O Si O O Si O Si O O Si O O O Si O Si O O O O O Si O Si O O O O Hf O Hf O Hf O O Hf O Hf Hf O O Hf O O O Hf O Hf O Hf O O O Hf O Hf O Hf Hf O Hf O O O O O O O O O O O O Hf O O O O Hf Hf O O Hf O O O Hf Hf Hf O Hf O O Hf O O O O O O Y Be O Y O O Y Y O Be Be Be O O O", "tags": "011011000100011110110110101111011001110111111100100100111010000011000100212111112222122221121212211111221112212111212121221212121222212221112211111111111111111111", "positions_angstrom": [[5.265, 9.789, 6.479], [8.701, 5.182, 9.101], [1.418, 4.036, 15.49], [4.364, 3.748, 6.883], [7.488, 4.303, 12.001], [1.203, 3.57, 13.955], [2.082, 4.79, 7.534], [4.171, 7.804, 8.492], [0.012, 1.104, 7.206], [3.964, 2.531, 11.234], [4.382, 6.175, 8.211], [0.307, 8.926, 6.214], [2.952, 1.602, 7.688], [8.911, 1.115, 15.5], [9.571, 7.056, 11.188], [0.291, 4.63, 17.877], [5.253, 7.09, 12.999], [5.263, 8.869, 7.856], [9.995, 10.379, 13.576], [5.146, 6.197, 17.658], [6.665, 4.502, 9.004], [3.809, 9.806, 10.765], [1.774, 2.919, 9.434], [0.81, 10.486, 6.317], [8.68, 7.181, 14.264], [8.231, 9.89, 6.451], [1.632, 6.353, 12.449], [4.553, 5.876, 12.238], [5.152, 2.166, 13.493], [7.246, 0.164, 13.124], [0.596, 0.721, 8.704], [7.54, 1.855, 15.937], [1.212, 0.862, 15.258], [3.448, 6.298, 5.843], [4.139, 8.991, 5.552], [9.06, 7.367, 12.664], [5.156, 1.793, 10.398], [6.196, 1.05, 15.655], [2.056, 1.378, 9.022], [7.346, 7.556, 17.77], [8.884, 5.71, 10.601], [0.665, 6.85, 11.26], [5.188, 0.196, 10.582], [5.314, 5.278, 10.931], [10.289, 1.116, 14.603], [6.49, 2.534, 10.912], [1.498, 8.148, 5.423], [10.365, 4.466, 9.01], [4.825, 6.352, 16.05], [6.758, 9.815, 5.792], [2.825, 8.132, 7.634], [6.561, 4.28, 10.679], [8.307, 6.558, 8.303], [2.994, 7.885, 6.026], [3.976, 8.364, 10.001], [2.716, 0.312, 10.043], [3.937, 3.0, 12.803], [8.932, 0.849, 6.842], [9.286, 8.203, 10.061], [9.318, 9.075, 5.525], [3.603, 5.219, 7.104], [0.397, 2.699, 7.095], [4.455, 2.186, 7.49], [5.073, 0.924, 6.653], [2.452, 2.677, 13.373], [10.348, 2.601, 13.821], [5.297, 2.321, 8.889], [10.45, 8.149, 7.632], [1.056, 3.74, 8.204], [3.526, 9.603, 12.324], [9.045, 8.014, 8.462], [8.076, 9.159, 7.884], [2.043, 5.985, 23.42], [3.821, 10.167, 17.636], [9.038, 5.984, 23.416], [8.88, 8.842, 18.2], [5.71, 7.386, 19.762], [3.912, 5.965, 19.357], [2.038, 5.303, 19.924], [7.177, 0.929, 19.334], [9.032, 3.175, 23.476], [2.037, 0.734, 23.426], [0.289, 2.026, 23.054], [0.293, 0.772, 21.47], [9.108, 3.51, 18.254], [9.045, 9.864, 21.956], [9.043, 0.736, 23.427], [0.289, 3.499, 21.667], [3.79, 7.274, 23.052], [3.462, 7.811, 18.644], [5.588, 4.781, 19.781], [5.54, 8.424, 23.479], [7.272, 6.139, 19.272], [5.536, 0.734, 23.412], [1.38, 6.768, 15.68], [7.298, 0.767, 21.469], [2.041, 4.612, 21.948], [9.086, 4.815, 19.84], [3.37, 4.413, 18.022], [4.033, 10.58, 14.904], [3.799, 0.933, 19.341], [5.454, 2.046, 19.139], [9.036, 4.61, 21.95], [7.276, 6.021, 21.47], [0.277, 6.007, 19.317], [2.036, 8.966, 17.911], [5.605, 4.995, 15.582], [5.533, 4.614, 21.952], [2.043, 3.176, 23.476], [9.167, 7.327, 19.441], [2.04, 8.426, 23.478], [0.146, 9.882, 17.888], [2.02, 10.063, 19.738], [7.573, 2.174, 17.522], [7.295, 8.745, 21.667], [8.975, 2.068, 19.651], [5.536, 5.982, 23.43], [8.96, 10.065, 19.805], [3.778, 0.765, 21.464], [0.102, 2.147, 17.651], [5.541, 9.856, 21.949], [5.533, 3.174, 23.476], [3.27, 6.176, 15.705], [3.791, 8.741, 21.659], [5.46, 10.074, 19.79], [3.785, 2.025, 23.046], [1.954, 3.181, 17.332], [3.787, 3.489, 21.651], [3.609, 2.071, 16.825], [7.29, 7.274, 23.054], [0.293, 8.745, 21.657], [0.295, 6.022, 21.465], [7.283, 3.494, 21.657], [0.261, 0.924, 19.277], [0.293, 7.278, 23.048], [2.042, 9.862, 21.95], [3.795, 6.018, 21.468], [5.528, 8.51, 18.138], [2.012, 8.662, 15.918], [1.063, 4.935, 13.073], [7.286, 2.028, 23.048], [9.045, 8.424, 23.479], [2.092, 2.047, 19.181], [7.522, 4.71, 17.822], [1.669, 7.416, 13.682], [7.797, 5.911, 14.507], [0.96, 7.217, 17.787], [5.732, 8.956, 13.928], [7.029, 4.789, 15.064], [4.284, 4.53, 13.13], [7.476, 2.378, 12.935], [7.929, 8.632, 14.472], [7.513, 3.249, 15.074], [2.058, 9.727, 13.996], [5.445, 3.744, 17.623], [7.193, 9.996, 17.922], [5.072, 1.192, 14.642], [3.812, 0.604, 16.375], [8.459, 9.892, 13.651], [3.053, 6.24, 11.733], [5.27, 7.936, 15.897], [9.961, 7.112, 15.256]]}, "run_times": ["melt and quench of 2 cells with the learned potential PET-MAD, 64 runs (162 atoms): 2,547 to 5,842 s each on 4 vCPUs (AMD EPYC, Intel Xeon).", "r²SCAN relaxation, 128 runs (162 atoms): 96 to 943 s each on 16 vCPUs (AMD EPYC, Intel Xeon).", "HSE06 single point, 4 runs (162 atoms): 410 to 901 s each on 16 vCPUs (AMD EPYC, Intel Xeon)."]}